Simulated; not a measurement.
{"formula": "CsFe2S3", "space_group": "Cmcm", "property": "lattice thermal conductivity", "of": {"temperature_K": 600}, "method": {"name": "the phonons' Boltzmann equation with three-phonon, four-phonon and isotope scattering but none by spins, and wave-like tunnelling between branches, on forces from r²SCAN+rVV10", "program": "The DFT code, phono3py 4.13 and FourPhonon 1.3, with our own scripts for the force constants", "known_error": "In our test of r²SCAN near 300 K on 7 crystals with such strongly damped phonons, it was typically a factor of 1.4 from the measured value, and mostly too low. None of those was a metal or a magnet, or held hydrogen."}, "notes": ["The conductivity is a mean over directions, for the perfect lattice as it is at 0 K, whether or not that survives to this temperature.", "The force constants were fitted to the forces in 58 randomly displaced supercells, with Born charges found by perturbation theory with PBEsol+U, on the crystal as relaxed in that, with a U of 3.5 eV on Fe.", "The strongest bonds set the cubic forces' share, which says little of a loosely held atom.", "The carriers' medians are weighted by the heat that each mode carries, and that of the free path needn't be the product of the other two. These medians follow whichever modes still carry the heat, so more scattering can raise them.", "The carriers' speed along a direction is only its part that way, and the figures that name no direction are of the mean.", "Branches are counted from the lowest at each wavevector.", "The phonons' mesh has 770 wavevectors, and a listed mode's share of the heat is that of all its equivalent wavevectors together. The modes nearest Γ also stand for the longer waves that the mesh misses, so their shares, and those of the lowest frequencies, depend on the mesh. The four-phonon rates are sampled at random, so the lifetime and share of a mode that is scattered mostly that way can be far off.", "Tunnelling between branches is in the conductivity, and is left out of the shares of the heat and of the medians.", "An element's sites are numbered in the order in which the structure lists them.", "The heat capacity and the diffusivity too are the vibrations' alone.", "Wavevectors q are in the reciprocal axes of the conventional cell.", "The remaining notes are on the crystal's structure and ground state.", "Without a U, the gap in r²SCAN+rVV10 of a compound with moments on an open d shell can be several times too narrow.", "r²SCAN+rVV10 can choose the wrong magnetic order, or give one to a crystal that really has none."], "caution": "Some of these results are doubtful; see the notes after them.", "structure": {"cell": {"a": 9.443, "b": 11.457, "c": 5.501}, "sites": [["Cs", "4c", 0, 0.1656, 0.25], ["Fe", "8e", 0.3594, 0, 0], ["S", "4c", 0, 0.614, 0.25], ["S", "8g", 0.2325, 0.8918, 0.25]], "relaxed_in": "r²SCAN+rVV10", "starting_structure": "a measured one from the Crystallography Open Database"}, "values": {"conductivity_W_per_m_K": 1.1, "conductivity_by_axis_W_per_m_K": {"a": 0.55, "b": 0.38, "c": 2.2}, "isotopically_pure_conductivity_W_per_m_K": 1.1, "conductivity_in_100_nm_grains_W_per_m_K": 0.94, "conductivity_by_axis_within_one_100_nm_grain_W_per_m_K": {"a": 0.46, "b": 0.32, "c": 2.0}, "frequency_below_which_heat_is_carried_in_100_nm_grains_cm-1": {"50%": 57, "90%": 179}, "percent_of_heat_by_the_lowest_three_branches_in_100_nm_grains": 47, "lattice_thermal_diffusivity_mm2_per_s": 0.64, "isochoric_heat_capacity_MJ_per_m3_K": 1.63, "heat_carriers": {"median_free_path_nm": 6.2, "median_speed_km_per_s": 2.0, "median_lifetime_ps": 2.7, "percent_of_heat_capacity_that_carries_half_the_heat": 2.7}, "heat_carriers_along_the_best_direction": {"median_speed_km_per_s": 2.2, "median_lifetime_ps": 2.0, "percent_of_heat_capacity_that_carries_half_the_heat": 2.3}, "heat_carriers_along_the_worst_direction": {"median_speed_km_per_s": 1.2, "median_lifetime_ps": 7.1, "percent_of_heat_capacity_that_carries_half_the_heat": 0.3}, "frequency_below_which_heat_is_carried_cm-1": {"50%": 49, "90%": 179}, "percent_of_heat_by_frequency_cm-1": {"0 to 20": 14, "20 to 40": 27, "40 to 60": 13, "60 to 80": 5, "80 to 100": 9, "100 to 120": 4, "120 to 140": 5, "140 to 160": 9, "160 to 180": 5, "180 to 200": 3, "over 200": 5}, "percent_of_heat_by_branch": {"1": 16, "2": 17, "3": 18, "4": 3, "5": 1, "6": 0, "7 to 36": 45}, "modes_that_carry_the_most_heat": [{"branch": 3, "at": "q = (0, 0, 1/11)", "equivalent_wavevectors": 2, "frequency_cm-1": 25, "speed_km_per_s": 4.3, "lifetime_ps": 16, "percent_of_heat": 2.3}, {"branch": 3, "at": "q = (1/7, 0, 0)", "equivalent_wavevectors": 2, "frequency_cm-1": 15, "speed_km_per_s": 3.0, "lifetime_ps": 36, "percent_of_heat": 2.1}, {"branch": 3, "at": "q = (0, 1/5, 1/11)", "equivalent_wavevectors": 4, "frequency_cm-1": 27, "speed_km_per_s": 3.9, "lifetime_ps": 9.7, "percent_of_heat": 2.0}, {"branch": 3, "at": "q = (1/7, 1/5, 1/11)", "equivalent_wavevectors": 8, "frequency_cm-1": 33, "speed_km_per_s": 3.7, "lifetime_ps": 5.9, "percent_of_heat": 1.9}, {"branch": 3, "at": "q = (0, 1/5, 0)", "equivalent_wavevectors": 2, "frequency_cm-1": 14, "speed_km_per_s": 2.3, "lifetime_ps": 33, "percent_of_heat": 1.5}, {"branch": 2, "at": "q = (1/7, 0, 1/11)", "equivalent_wavevectors": 4, "frequency_cm-1": 16, "speed_km_per_s": 2.0, "lifetime_ps": 28, "percent_of_heat": 1.4}, {"branch": 3, "at": "q = (1/7, 0, 1/11)", "equivalent_wavevectors": 4, "frequency_cm-1": 30, "speed_km_per_s": 4.0, "lifetime_ps": 6.1, "percent_of_heat": 1.2}, {"branch": 3, "at": "q = (1/7, 1/5, 0)", "equivalent_wavevectors": 4, "frequency_cm-1": 22, "speed_km_per_s": 2.8, "lifetime_ps": 10, "percent_of_heat": 1.0}], "heat_capacity_weighted_anharmonic_linewidth_percent_of_frequency": 4.8, "that_linewidth_without_four_phonon_scattering_percent": 3.0, "cubic_forces_at_classical_thermal_displacements_percent_of_harmonic": 29, "four_phonon_percent_of_heat_carrying_phonons_scattering": 21, "tunnelling_percent_of_conductivity": 11}, "ground_state": {"method": "r²SCAN+rVV10", "program": "dft", "energy_above_hull_meV_per_atom": 0, "magnetic_order": "antiferromagnetic"}, "notes_on_the_results": {"notes": ["The forces are those of the antiferromagnetic state that was calculated, at 0 K. Its spins then have less symmetry than the crystal, so the fit averages the force constants over their domains, and misses the harmonic forces by 0.3%. Heat that the spins carry is left out, and so is their scattering of phonons. That scattering would lower the lattice's part, above all where the spins are disordered. In our test at 300 K, MnF₂, MnO and MnTe, and NiO and Fe₂O₃ with a U, came out at 0.7 to 1.4 times their measured conductivities, but Cr₂O₃ at 3.4 times.", "The conductivity would be 30% higher without four-phonon scattering, and 4% lower in the relaxation-time approximation.", "Our own correction for the longest sound waves, which phono3py's mesh samples poorly, gives 7% of the conductivity.", "The grains' walls are taken to scatter every phonon. The conductivity in grains includes 0.12 W/(m K) of tunnelling, which was calculated again with the walls' scattering added to the modes' widths. The values by axis within one grain include tunnelling.", "Tunnelling isn't calculated again for the mean values without four-phonon scattering and with one isotope of each element, but is held at 0.12 W/(m K).", "By the fitted force constants, the lowest optical mode at Γ is 39 cm⁻¹, with 47% of its kinetic energy on Cs, 34% on S (29% on S2) and 19% on Fe; and the lowest mode of the waves that double the cell, at q = (1/2, 1/2, 0), is 22 cm⁻¹, with 37% of its kinetic energy on Fe, 34% on Cs and 29% on S (18% on S2 and 11% on S1). Under 40 cm⁻¹ the fit can be off by tens of cm⁻¹, and can hide a weak instability. A mode can be low because its atoms are heavy, so these shares needn't show which atom is held most loosely.", "At 600 K its phonons are strongly damped. Heat then also shifts their frequencies, which is left out, and can change the value by a third or more.", "A separate calculation of its harmonic spectrum, by frozen waves, found no imaginary mode at its own wavevectors."]}, "run_times": {"this_property": ["Drawing of randomly displaced supercells: 2 s on 4 vCPUs (AMD EPYC).", "r²SCAN+rVV10 single point, 62 runs (spin-polarised): from 23 s (72 atoms, 3 k-points) to 1.9 min (120 atoms, 6 k-points) on 16 vCPUs, summing to 55 min.", "PBEsol+U single point (24 atoms, 18 k-points, spin-polarised): 29 s on 4 vCPUs (AMD EPYC).", "PBEsol+U single point (24 atoms, 72 k-points, spin-polarised): 21 s on 16 vCPUs (AMD EPYC).", "PBEsol+U relaxation (24 atoms, 18 k-points, spin-polarised, 5 steps): 21 s on 16 vCPUs (AMD EPYC).", "PBEsol+U single point with band energies, 3 runs (24 atoms, 72 k-points, spin-polarised): from 27 s (bands at 18 k-points) to 51 s (bands at 58 k-points) on 16 vCPUs (AMD EPYC), summing to 1.9 min.", "PBEsol+U DFPT permittivity and Born charges with their ground state (24 atoms, 48 k-points, further k-points of its own for the field's response, spin-polarised): 2.4 min on 16 vCPUs (AMD EPYC).", "phono3py and FourPhonon, phonon Boltzmann transport with three-phonon scattering and randomly sampled four-phonon processes, after a fit of force constants to given forces (12 atoms, 770 three-phonon q-points): 2.9 min on 16 vCPUs (Intel Xeon).", "Together these used 17 vCPU-hours."]}}